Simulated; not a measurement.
{"subject": "A step of wet etching: the Ge–Ge bond of GeH₂(GeH₃)–GeH₃, attacked in water by peracetic acid with HF, as an oxidant, with 3 further water molecules", "context": "The cluster is a free molecule that stands for one site of germanium, with no lattice to hold it. The etchant is met in mixtures of HF, H₂O₂ and acetic acid. Clusters and etchants are crossed systematically, so this needn't be a workable etch, and one step's rate isn't a film's etch rate.", "cluster_smiles": "[GeH3][GeH2:1][GeH3:2]", "etchant_smiles": "[OH:3][O:4]C(C)=O.F", "numbered_atoms": "1 is the centre, 2 leaves it, and 3 or an atom like it attacks, and parts from 4. Protons on N, O, S and halogens are free to move, so the names are of the starting forms.", "total_charge": 0, "method": {"search": "A learned potential (OrbMol-v2), with a correction for the solvent that we fitted to DFT, searched at random for the complexes, intermediates and saddles, with protons passing directly or by way of the other molecules. It kept only paths on which the named etchant breaks the named bond, though a water may bind the centre too, and which leave the cluster's other bonds whole. So an attack by another of the molecules, on another bond or on a capping group may be faster. Most of that search ran on a quicker network that we taught to copy the potential, which then refined the lowest. A further search sought only a 1,2-shift, in which the oxidant's O binds one end of the bond, and the other end moves on to it as the oxidant splits. All structures are closed shells, so no path by way of radicals, or of the solid's own electrons and holes, was searched.", "structures_and_vibrations": "B3LYP-D4 in PySCF, in a C-PCM continuum of water with SMD's radii (but at least 2 Å for metals), then converged the lowest candidates, followed each saddle downhill to both its ends by relaxations in short steps, and gave the vibrations, by differences of its forces. Its basis is def2-SVP on H to F, and def2-TZVP on heavier atoms without the main groups' f functions, with diffuse functions on N, chalcogens and halogens. Every structure, vibration and energy here is from DFT or beyond. ", "energies": "Final energies are single points by PySCF, in the def2-TZVPD basis with density fitting, in SMD's continuum of water at 25 °C, with SMD18's radii for Br and I and at least 2 Å for each metal. Elements past Kr have def2's scalar-relativistic core potentials, and there is no other relativity, no spin–orbit coupling and no counterpoise correction. The second continuum is C-PCM, with 1.2 times the van der Waals radii (1.32 Å for H, and at least 2.4 Å for metals) and no surface tensions. The values in a vacuum are on the same structures. There most ions with two or more negative charges don't bind their last electrons, which only the basis holds in. CCSD(T) is a composite estimate of its basis limit in a vacuum, with ωB97M-V's solvation energy added: Hartree–Fock in quadruple zeta, MP2's correlation extrapolated from triple and quadruple zeta (both by PySCF), and Psi4's DLPNO-CCSD(T) less its local MP2 in triple zeta, with its normal cut-offs, but for a tight one on pairs and looser ones on triples. The bases are jun-cc-pV(n+d)Z for H, B to F and Al to Cl, cc-pwCVnZ for the d block, and aug-cc-pwCVnZ less its highest diffuse shell for the heavier p block, with core potentials from Cu on. The d block's outer cores and the heavier p block's d shells are correlated, and other cores are frozen. On 14 small reactions of ours, the local approximation was 0.014 eV (0.6% of their mean size) from canonical CCSD(T) on average, and at most 0.04 eV (3%), and bound every complex a little too weakly.", "charges_and_bond_orders": "Charges, Wiberg's bond orders (both in intrinsic atomic orbitals) and frontier levels are ωB97M-V's in SMD. Atoms are numbered by their lines in that point's own structure, and angles are in degrees.", "free_energies": "A free energy adds to each method's energy the zero-point and thermal terms of a rigid rotor and harmonic oscillator, with Grimme's free-rotor entropy for soft modes, at 1 mol/L. Each state is the lowest arrangement that was found for it, with no symmetry number or entropy of conformers, so values are for one bond. Changes of conformer and of hydrogen bonds, the moves of protons away from an intermediate's centre or within the reactants' and products' complexes, and a metal's uptake of water are all taken to be fast.", "barriers_and_rates": "The barrier is the largest rise in free energy along the path, from the separate reactants, their complex, or any intermediate that is reached before that rise's top. B3LYP-D4, with estimated thermal terms, judges which minima off the path are so reached. But where such a minimum seemed deep enough to raise the barrier, and its way in lay within about 30 kJ/mol of that top, ωB97M-V at 25 °C settles it for all methods. Every method's barrier is along the path that is lowest by ωB97M-V, which needn't be its own lowest. Rates are Eyring's, with no tunnelling or recrossing. The continuum is that of pure water at 25 °C at every temperature, which is a rough stand-in for a hot or concentrated bath, and its own entropy is counted in the energy. Bringing molecules together costs a gas's entropy here, so a barrier from the separate reactants probably grows too fast with temperature, by roughly 15 kJ/mol in 100 K, and these rates give no reliable activation energy."}, "known_errors": "These calculations missed their check against measurements, in every method. On 31 measured rates of molecules in water, ωB97M-V's barriers are 13 kJ/mol (17%) off on average, which is over a hundredfold in rate. It orders 49 of 53 clearly different pairs of molecules' rates rightly, but its differences are about as far off as the measured ones are large. Against 19 etch rates of Si, Ge and their compounds, each taken as one site's barrier, it's 27 kJ/mol (30%) off, and orders only 16 of 21 clear pairs rightly, so it doesn't predict selectivities. Its 22 activation energies are 30 kJ/mol (51%) too low on average. No molecule tested an oxidation, fluoride's attack on Si, or any bond of Si or Ge but Si–O, and nothing tested HfO₂, ZrO₂, a low-k film or any III–V compound but AlN. For bonds of Ge, ωB97M-V rightly makes SiGe slower than Si in TMAH, but with a barrier 40 kJ/mol (46%) too high. That of Ge in H₂O₂ is 57 (83%) too high, which wrongly makes it slower than Si there, though it really etches far faster. In our oxidations by peroxides, ωB97M-V is on average 14 kJ/mol (about 12% of the barrier) above CCSD(T) at 100 highest saddles whose O–O is over 1.7 Å, by up to 49, but on average level with it at 292 shorter ones. So a barrier with a long O–O is probably too high, and its choice between two mechanisms with unlike O–O lengths is unreliable. The products' complex is the lowest oxidised form that was found, which may lie further steps beyond the last saddle. In our own tests, three new searches in place of the one, with an earlier and less thorough way of following them up, moved 102 barriers by 4 kJ/mol (6%) on average, 13 of them by over 10, and by at most 26. Converging and vibrating the structures again in a triple-zeta basis on every atom moved 21 smaller cases' barriers by 1.2 kJ/mol (1.4%) on average, and by at most 4. The forces leave out the grid's response. Adding it, on a finer grid, moved 34 structures' free energies by 0.3 kJ/mol on average (0.4% of a typical barrier), and by at most 3.", "separate_reactants": {"about": "The zero of every level is the cluster alone at 1 mol/L, and the etchant together with its waters at 1 mol/L, each in the continuum. That leaves out the coming together of C₂H₄O₃ and HF from a dilute bath, whose free energy is +7 kJ/mol by ωB97M-V at 1 mol/L, from three waters round each.", "cluster": {"centre": "Ge2", "centre's_charge": 0.15, "centre's_neighbours": [{"atoms": "Ge2–Ge3", "group": "GeH₃, which leaves", "length_ang": 2.437, "bond_order": 0.99, "charge": 0.28}, {"atoms": "Ge2–Ge1", "group": "GeH₃", "length_ang": 2.437, "bond_order": 0.99, "charge": 0.28, "angle_from_the_leaving_atom": 111}, {"atoms": "Ge2–H7", "group": "H", "length_ang": 1.546, "bond_order": 0.97, "charge": -0.08, "angle_from_the_leaving_atom": 110}, {"atoms": "Ge2–H8", "group": "H", "length_ang": 1.546, "bond_order": 0.97, "charge": -0.08, "angle_from_the_leaving_atom": 110}], "highest_filled_eV": -9.348, "lowest_empty_eV": 1.337}, "etchant_with_its_waters": {"molecules": "C₂H₄O₃ + HF + 3 H₂O", "highest_filled_eV": -11.069}}, "mechanism": "oxidation in one step", "lowest_path_found": [{"point": "the reactants' complex", "molecules": "C₂H₄O₃ + Ge₃H₈ + HF + 3 H₂O", "free_energy_at_25_C_kJ_per_mol": {"ωB97M-V": 22.7, "PBE0-D3(BJ)": 19.9, "r²SCAN-D4": 23.5, "LC-ωPBE-D3(BJ)": 17.4, "ωB97M-V in C-PCM": 42.6}, "energy_without_thermal_terms_by_ωB97M-V_kJ_per_mol": -27.7, "centre": "Ge2", "centre's_charge": 0.13, "centre's_neighbours": [{"atoms": "Ge2–Ge3", "group": "GeH₃, which leaves", "length_ang": 2.435, "bond_order": 1.0, "charge": 0.27}, {"atoms": "Ge2–Ge1", "group": "GeH₃", "length_ang": 2.438, "bond_order": 1.0, "charge": 0.27, "angle_from_the_leaving_atom": 110}, {"atoms": "Ge2–H16", "group": "H", "length_ang": 1.546, "bond_order": 0.97, "charge": -0.07, "angle_from_the_leaving_atom": 110}, {"atoms": "Ge2–H17", "group": "H", "length_ang": 1.542, "bond_order": 0.96, "charge": -0.08, "angle_from_the_leaving_atom": 111}]}, {"point": "saddle 1", "what": "Between the two ends of its descents, Ge2–O4 forms, Ge3–O4 forms, Ge2–Ge3 breaks, O4–O5 breaks and H21 moves from O4 to F9.", "unstable_mode_per_cm": "499i", "that_mode_mostly_changes": ["O4–O5", "Ge2–O4", "Ge3–O4"], "free_energy_at_25_C_kJ_per_mol": {"ωB97M-V": 154.8, "PBE0-D3(BJ)": 129.0, "r²SCAN-D4": 88.7, "LC-ωPBE-D3(BJ)": 178.9, "ωB97M-V in C-PCM": 164.7}, "energy_without_thermal_terms_by_ωB97M-V_kJ_per_mol": 109.0, "centre": "Ge2", "centre's_charge": 0.25, "centre's_neighbours": [{"atoms": "Ge2–Ge3", "group": "GeH₃(O), which leaves", "length_ang": 2.578, "bond_order": 0.73, "charge": 0.36}, {"atoms": "Ge2–Ge1", "group": "GeH₃", "length_ang": 2.467, "bond_order": 0.92, "charge": 0.27, "angle_from_the_leaving_atom": 96}, {"atoms": "Ge2–O4", "group": "OH(Ge)(O)", "length_ang": 2.401, "bond_order": 0.23, "charge": -0.4, "hydrogen_bonds_accepted": 0, "angle_from_the_leaving_atom": 60}, {"atoms": "Ge2–H16", "group": "H", "length_ang": 1.538, "bond_order": 0.96, "charge": -0.08, "angle_from_the_leaving_atom": 112}, {"atoms": "Ge2–H17", "group": "H", "length_ang": 1.538, "bond_order": 0.96, "charge": -0.07, "angle_from_the_leaving_atom": 120}], "other_changing_bonds": [{"atoms": "Ge3–O4", "length_ang": 2.477, "bond_order": 0.2}, {"atoms": "O4–O5", "length_ang": 1.762, "bond_order": 0.63}], "other_imaginary_modes_counted_as_real_per_cm": ["11i"]}, {"point": "the products' complex", "molecules": "Ge₃H₉OF + C₂H₄O₂ + 3 H₂O", "free_energy_at_25_C_kJ_per_mol": {"ωB97M-V": -346.4, "PBE0-D3(BJ)": -324.1, "r²SCAN-D4": -325.9, "LC-ωPBE-D3(BJ)": -344.2, "ωB97M-V in C-PCM": -333.0}, "energy_without_thermal_terms_by_ωB97M-V_kJ_per_mol": -409.3, "centre": "Ge2", "centre's_charge": 0.71, "centre's_neighbours": [{"atoms": "Ge2–Ge3", "group": "GeH₃(O), which leaves", "length_ang": 3.694, "bond_order": 0, "charge": 0.82}, {"atoms": "Ge2–Ge1", "group": "GeH₃", "length_ang": 2.433, "bond_order": 0.97, "charge": 0.26}, {"atoms": "Ge2–O4", "group": "OH(Ge)", "length_ang": 2.324, "bond_order": 0.24, "charge": -0.81, "hydrogen_bonds_accepted": 0}, {"atoms": "Ge2–F9", "group": "F", "length_ang": 1.926, "bond_order": 0.43, "charge": -0.64, "hydrogen_bonds_accepted": 1}, {"atoms": "Ge2–H16", "group": "H", "length_ang": 1.529, "bond_order": 0.94, "charge": -0.1}, {"atoms": "Ge2–H17", "group": "H", "length_ang": 1.534, "bond_order": 0.94, "charge": -0.09}]}], "barrier": {"at_25_C_kJ_per_mol": {"ωB97M-V": 154.8, "PBE0-D3(BJ)": 129.0, "r²SCAN-D4": 88.7, "LC-ωPBE-D3(BJ)": 178.9, "ωB97M-V in C-PCM": 164.7}, "range_over_the_methods_kJ_per_mol": 90.2, "that_range_as_percent_of_ωB97M-V's_barrier": 58, "by_ωB97M-V_it_runs": "from the separate reactants to saddle 1", "its_parts_by_ωB97M-V_kJ_per_mol": {"energy_in_a_vacuum": 125.4, "the_continuum": -16.4, "zero_point_energy": -4.0, "thermal_enthalpy": 3.6, "minus_T_times_entropy": 46.2}, "the_same_rise_by_the_structures'_B3LYP-D4_kJ_per_mol": 117.4}, "rates": [{"celsius": 25, "barrier_by_ωB97M-V_kJ_per_mol": 154.8, "log10_of_the_rate_per_second_with_1_mol_per_L_of_etchant_with_its_parts_together": {"ωB97M-V": -14.3, "PBE0-D3(BJ)": -9.8, "r²SCAN-D4": -2.8, "LC-ωPBE-D3(BJ)": -18.5, "ωB97M-V in C-PCM": -16.1}}, {"celsius": 80, "barrier_by_ωB97M-V_kJ_per_mol": 163.8, "log10_of_the_rate_per_second_with_1_mol_per_L_of_etchant_with_its_parts_together": {"ωB97M-V": -11.4, "PBE0-D3(BJ)": -7.5, "r²SCAN-D4": -1.6, "LC-ωPBE-D3(BJ)": -14.9, "ωB97M-V in C-PCM": -12.8}}], "net_reaction": {"about": "That bond's reaction with the neutral reagent, between separate molecules in the continuum with no explicit water, each at 1 mol/L but for water, which is pure. The path's own products may differ from these, as by taking up water. Against eight measured equilibria, ωB97M-V's net reactions are 28 kJ/mol (109%) too favourable for the four in which HF replaces a borate's OH, and 6 (47%) off on average for the rest.", "smiles": "CC(=O)OO + [GeH3][GeH2][GeH3] >> CC(=O)O + [GeH3][O][GeH2][GeH3]", "free_energy_at_25_C_kJ_per_mol": {"ωB97M-V": -344.9, "PBE0-D3(BJ)": -326.2, "r²SCAN-D4": -328.3, "LC-ωPBE-D3(BJ)": -344.0, "CCSD(T)": -348.1, "ωB97M-V in C-PCM": -336.4}, "energy_without_thermal_terms_by_ωB97M-V_kJ_per_mol": -349.1}, "starts_in_the_search": 11625, "doubts": ["Some of these results are doubtful; see the notes after them."], "series": ["Ge–GeH₃, with H or GeH₃ on the centre, in which what changes is the number of GeH₃ groups on the centre", "Ge(GeH₃)–GeH₃, with H or OH on the centre, in which what changes is the number of OH groups on the centre", "Ge(GeH₃)–GeH₃, with H or F on the centre, in which what changes is the number of F groups on the centre", "MH₂ with two M′H₃ groups, one of which leaves, in which what changes is the elements M and M′", "GeH₂(GeH₃)–GeH₃ with each etchant"], "structures_ang": {"the separate cluster": ["Ge 0.078 -1.775 1.013", "Ge -0.942 0.286 0.205", "Ge 0.616 1.564 -1.163", "H 1.325 -1.458 1.865", "H -0.905 -2.591 1.881", "H 0.518 -2.656 -0.175", "H -2.202 -0.053 -0.624", "H -1.400 1.145 1.406", "H -0.028 2.865 -1.689", "H 1.074 0.728 -2.376", "H 1.867 1.945 -0.344"], "the reactants' complex": ["Ge -2.536 -2.636 -0.416", "Ge -0.977 -1.085 -1.470", "Ge 1.255 -2.056 -1.533", "O 1.000 3.005 1.108", "O 0.638 2.943 -0.275", "C 1.357 2.027 -0.961", "C 1.041 2.102 -2.422", "O 2.164 1.283 -0.443", "F -1.248 2.474 2.305", "O -2.062 0.267 2.056", "O 2.224 0.196 2.126", "O -0.011 -1.351 2.260", "H -2.834 -3.816 -1.365", "H -3.875 -1.950 -0.068", "H -1.941 -3.210 0.885", "H -1.455 -0.786 -2.910", "H -0.964 0.253 -0.704", "H 2.213 -1.255 -2.438", "H 1.176 -3.497 -2.083", "H 1.859 -2.123 -0.116", "H 0.130 2.787 1.549", "H 1.050 1.086 -2.838", "H 0.077 2.591 -2.608", "H 1.839 2.686 -2.909", "H 2.183 0.862 2.829", "H -1.616 1.470 2.183", "H -2.429 0.172 1.162", "H 2.181 0.710 1.290", "H 0.816 -0.805 2.194", "H 0.029 -1.966 1.511", "H -1.283 -0.378 2.103"], "saddle 1": ["Ge 5.079 -0.680 0.055", "Ge 2.662 -1.160 -0.056", "Ge 1.891 1.244 0.466", "O 0.327 -0.602 -0.064", "O -1.342 -1.161 -0.139", "C -1.937 -1.135 1.023", "C -1.144 -0.866 2.266", "O -3.159 -1.346 1.029", "F -0.189 0.079 -2.552", "O -2.013 2.276 0.229", "O -4.124 -0.759 -1.539", "O -2.282 1.089 -2.168", "H 5.430 -0.067 1.425", "H 5.886 -1.983 -0.140", "H 5.462 0.323 -1.052", "H 2.296 -2.148 1.065", "H 2.377 -1.767 -1.441", "H 1.041 2.010 -0.556", "H 1.284 1.285 1.875", "H 3.295 1.903 0.498", "H 0.239 -0.343 -1.031", "H -0.765 0.166 2.238", "H -1.780 -1.004 3.148", "H -0.270 -1.530 2.310", "H -1.768 3.214 0.198", "H -1.189 0.544 -2.387", "H -1.265 1.843 0.672", "H -2.977 0.394 -1.982", "H -5.013 -0.382 -1.460", "H -2.181 1.583 -1.307", "H -3.869 -1.022 -0.623"], "the products' complex": ["Ge -2.222 0.479 -0.108", "Ge -0.413 1.785 -1.080", "Ge -0.509 -1.059 -3.435", "O 0.410 -0.099 -2.163", "O 1.340 -1.373 0.096", "C 0.519 -1.913 0.850", "C -0.141 -3.215 0.509", "O 0.181 -1.409 2.010", "F -0.926 3.419 -0.199", "O 1.240 0.831 2.674", "O 3.226 0.543 0.775", "O -0.346 3.068 2.409", "H -3.559 0.988 -0.684", "H -2.077 -1.019 -0.425", "H -2.238 0.682 1.418", "H 0.998 1.786 -0.489", "H -0.563 2.336 -2.503", "H -0.590 -2.503 -2.927", "H -1.877 -0.373 -3.531", "H 0.307 -0.923 -4.729", "H 0.784 -0.675 -1.459", "H -0.233 -3.314 -0.580", "H 0.509 -4.028 0.877", "H -1.120 -3.308 0.995", "H -0.594 3.243 1.472", "H 2.003 0.934 2.059", "H 0.625 -0.500 2.220", "H 3.208 1.229 0.091", "H 2.586 -0.137 0.463", "H 0.661 1.621 2.532", "H -1.188 2.904 2.860"]}, "notes_on_the_results": {"doubts": ["The structures' own method gives a barrier 37 kJ/mol lower, so ωB97M-V's own saddle may lie elsewhere."]}, "run_times": ["search by a learned potential (OrbMol-v2) plus a model of solvation, 3 runs (31 atoms): 403 to 754 s each on 32 vCPUs (AMD EPYC, Intel Xeon).", "convergence of saddles, with the descents to their ends, by B3LYP-D4 in C-PCM water, in PySCF, 3 runs (31 atoms): 1,740 to 2,313 s each on 16 vCPUs (AMD EPYC, Intel Xeon).", "relaxation of the lowest candidates by B3LYP-D4 in C-PCM water, in PySCF, 3 runs (31 atoms): 241 to 2,203 s each on 16 vCPUs (AMD EPYC, Intel Xeon).", "vibrations by B3LYP-D4 in C-PCM water, in PySCF, 4 runs (31 atoms): 844 to 1,547 s each on 32 vCPUs (AMD EPYC).", "def2-TZVPD single points in PySCF, in four functionals in SMD water, and in ωB97M-V also in C-PCM and a vacuum, 6 runs (31 atoms): 824 to 1,594 s each on 8 vCPUs (AMD EPYC, Intel Xeon).", "search by a learned potential (OrbMol-v2) plus a model of solvation, 4 runs (11 to 20 atoms): 83 to 1,059 s each on 16 vCPUs (AMD EPYC).", "relaxation of the lowest candidates by B3LYP-D4 in C-PCM water, in PySCF, 6 runs (8 to 20 atoms): 30 to 468 s each on 4 vCPUs (AMD EPYC, Intel Xeon).", "vibrations by B3LYP-D4 in C-PCM water, in PySCF, 3 runs (8 to 11 atoms): 50 to 227 s each on 4 vCPUs (AMD EPYC).", "vibrations by B3LYP-D4 in C-PCM water, in PySCF, 3 runs (12 to 20 atoms): 108 to 301 s each on 16 vCPUs (AMD EPYC, Intel Xeon).", "def2-TZVPD single points in PySCF, in four functionals in SMD water, and in ωB97M-V also in C-PCM and a vacuum, 6 runs (8 to 20 atoms): 44 to 441 s each on 4 vCPUs (AMD EPYC).", "search by a learned potential (OrbMol-v2) plus a model of solvation, 2 runs (8 to 9 atoms): 22 to 279 s each on 4 vCPUs (AMD EPYC)."]}